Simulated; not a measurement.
{"material": "amorphous SiO₂/largely crystalline HfO₂ with an oxide layer of 75% P and 25% Dy", "family": "dipole layers between amorphous silica and largely crystalline hafnia", "design": {"dopant": "Dy", "codopant": "P", "share": 75}, "added_cations_1e14_per_cm2": {"Dy": 1.81, "P": 5.44}, "method": "Learned potentials made this structure. NEP89 quenched the two films, and PET-MAD relaxed them, and then, with every mass set to 25 u, melted the middle of the stack at 5000 K, held it at 3200 K for 4.5 ps, cooled it to 1400 K in 9 ps and then to 100 K, and relaxed it. r²SCAN in our DFT code at 500 eV (PAW, Γ point, dipole correction) then relaxed it for up to 12 steps, towards 0.12 eV/Å. Atoms tagged 0 stayed where the potentials put them, and those tagged 2 moved as one body. The undoped stacks' and crystalline oxides' values were calculated beforehand in our DFT code, with the same PAW files. A threshold shift is the vacuum step of a blank, which is the same stack with a layer of HfO₂, less this stack's. The learned potential is poor for open 4f shells, so it melted Y in place of Dy, and only the DFT relaxation tells the two apart. There Dy is trivalent, with its 4f electrons held in the core, so their levels are left out of the gap. In trials with P alone, no chain of bonds joined the silica to the hafnia in 3 of 16 cells. The shift of such a cell is that of two separate faces with the oxide between them, and not of a bonded gate stack.", "check_against_measurements": "This method missed its check: for six elements, differences between mean shifts were 0.32 V off, where 0.25 was allowed and predicting no change gives 0.44. That supports a large change's direction, and not its size. The other quantities are unchecked. Measured with Dy alone, in other stacks: about −0.25 V from a 1 nm cap, of which an unknown share reached the interface (Van Elshocht et al., Journal of Vacuum Science and Technology B 27, 209, 2009). No measured shift was compared for P.", "limits": "There is no silicon channel, gate metal or fixed charge, and the layer was put at the interface by hand. The potentials have no explicit long-range electrostatics. PET-MAD's energies favour large dipoles more than r²SCAN's do, so it probably exaggerates differences between layers. The slab's free faces can set its gap. The melt's height is fixed by an assumed volume for each oxide, which the added thickness mostly repeats.", "note": "This is one small glass. Its step scatters from glass to glass by 0.6 to 1.2 V, depending on the layer, so only the mean of many is a prediction. A state's shares are as our DFT code divides it among the atoms, and another division would give other shares.", "caution": "Some of these results are doubtful; see the notes after them.", "zero_of_the_shifts": "The blank only adds HfO₂ to HfO₂, which should shift nothing, yet its vacuum step lies 0.26 ± 0.05 V from that of the stack with no layer, for an unknown cause. So the zero of these shifts is unsure by about that much, and those from the blank were mostly more negative than the measured ones.", "threshold_shift_of_all_cells_V": {"mean": -0.463, "standard_error": 0.103, "cells": 126, "mean_from_the_stack_with_no_layer": -0.189}, "r2SCAN": {"vacuum_step_hafnia_less_silica_eV": -0.725, "slab_gap_eV": 4.536, "highest_filled_state_shares": {"O": 0.95, "Si": 0.0, "Hf": 0.05, "P": 0.0, "Dy": 0.0}, "lowest_empty_state_shares": {"O": 0.4, "Si": 0.0, "Hf": 0.6, "P": 0.0, "Dy": 0.0}, "threshold_shift_V": -1.202, "largest_force_left_eV_per_angstrom": 0.118, "dopants": {"Dy": {"effective_coordination_number": 4.4, "oxygen_bond_angstrom": 2.209, "share_of_its_oxygens_on_Si": 0.0, "share_of_its_oxygens_on_Hf": 0.5}, "P": {"effective_coordination_number": 3.87, "oxygen_bond_angstrom": 1.535, "share_of_its_oxygens_on_Si": 0.19, "share_of_its_oxygens_on_Hf": 0.38}}, "Si_O_Si_bridges": 46, "oxygens_on_one_Si": 4, "O_O_bonds": 0}, "structure_from_the_learned_potentials": {"cell_angstrom": [10.5, 10.5, 30.0], "elements": "O O O O Si O O Si Si Si O O Si O O O O Si Si O O O O O Si Si O Si O O O O O Si Si Si O Si Si Si Si O O O O O O Si O O O O O O O O O O Si Si Si O O Si O O Si O O O Si O O O O O Hf O O Hf O O O O Hf O O O O O O O Hf O Hf O Hf O O Hf O O Hf Hf Hf Hf O Hf Hf O O Hf O O Hf O O O O O O Hf Hf O Hf O O O O O Hf Hf Hf O O Hf O Hf O O Hf O O O O O O O P O P O O P O O O O O O Dy O O O O P Dy P P O", "tags": "10110100000110001001000101100101011111111000110110010101111011101001000121111222212212211111221112221112111221121212212121112112121222221221122211111111111111111111111111", "positions_angstrom": [[2.229, 6.049, 10.488], [8.428, 9.501, 7.404], [1.194, 2.68, 9.613], [0.106, 6.552, 12.785], [6.46, 1.243, 5.927], [6.939, 6.151, 11.048], [7.334, 5.438, 5.644], [0.918, 10.482, 6.442], [5.293, 10.36, 8.172], [8.407, 6.592, 6.103], [3.147, 2.494, 6.01], [8.716, 4.743, 12.272], [7.342, 7.719, 11.214], [2.041, 4.934, 5.981], [6.105, 4.55, 7.894], [6.341, 0.931, 7.52], [5.137, 10.135, 9.765], [0.314, 2.493, 8.254], [7.405, 8.448, 8.099], [2.174, 0.058, 9.912], [0.814, 1.424, 7.164], [8.409, 8.034, 5.272], [5.873, 8.886, 7.711], [4.628, 5.072, 10.195], [0.693, 5.272, 6.848], [4.792, 9.053, 10.959], [4.589, 1.54, 11.379], [3.574, 0.929, 6.056], [9.287, 2.164, 8.647], [5.398, 2.67, 9.37], [3.861, 0.274, 7.531], [3.648, 9.779, 11.852], [2.281, 0.068, 5.544], [0.884, 9.702, 9.291], [4.832, 5.865, 13.825], [10.185, 5.252, 11.825], [4.111, 4.638, 14.651], [0.976, 6.605, 9.628], [9.028, 1.275, 10.02], [7.113, 4.883, 12.08], [3.124, 0.688, 11.186], [7.872, 6.982, 7.595], [10.147, 10.115, 5.493], [5.003, 0.852, 5.257], [6.122, 8.644, 11.796], [0.866, 8.196, 9.887], [0.218, 3.897, 7.513], [6.01, 2.145, 10.764], [2.034, 1.69, 11.883], [9.927, 5.966, 6.077], [1.153, 6.205, 8.076], [4.235, 7.686, 10.305], [7.592, 0.254, 5.267], [9.112, 6.5, 14.735], [3.555, 4.084, 8.021], [7.413, 1.261, 10.438], [3.979, 6.167, 12.487], [6.521, 3.441, 11.623], [0.831, 2.573, 11.212], [6.264, 4.364, 6.262], [3.765, 6.246, 10.882], [9.95, 10.419, 9.725], [10.193, 5.844, 10.307], [4.898, 4.13, 8.935], [9.828, 1.948, 11.282], [6.743, 2.852, 5.813], [3.355, 4.049, 6.395], [0.74, 4.025, 11.945], [0.94, 9.397, 7.646], [4.732, 4.597, 5.707], [8.635, 9.6, 5.794], [7.646, 8.357, 9.743], [4.557, 9.506, 22.927], [8.421, 9.486, 19.064], [4.828, 9.362, 15.906], [5.899, 4.297, 20.834], [9.576, 4.197, 19.461], [7.326, 0.759, 24.687], [2.028, 9.504, 22.721], [0.786, 2.506, 24.309], [7.326, 7.762, 24.699], [9.54, 1.089, 17.341], [7.326, 4.255, 24.693], [4.883, 4.26, 24.736], [4.492, 0.59, 19.108], [4.882, 7.754, 24.738], [4.561, 2.508, 22.922], [8.392, 4.311, 21.112], [8.4, 0.703, 21.12], [0.254, 2.468, 19.246], [0.58, 4.305, 20.888], [2.575, 3.232, 18.55], [6.031, 2.507, 24.316], [9.804, 9.505, 22.93], [4.442, 4.417, 19.319], [5.886, 7.879, 20.698], [6.825, 2.48, 20.622], [4.884, 0.758, 24.738], [7.277, 6.015, 22.738], [6.03, 9.506, 24.319], [3.304, 9.404, 19.227], [3.159, 7.704, 21.084], [9.677, 0.755, 19.519], [0.781, 6.007, 24.312], [1.728, 2.534, 20.645], [1.799, 9.519, 20.574], [0.654, 7.72, 20.686], [3.443, 7.756, 23.207], [6.025, 6.007, 24.319], [9.922, 7.827, 17.184], [0.656, 0.746, 20.987], [8.69, 7.758, 23.22], [3.158, 4.169, 21.008], [7.276, 9.508, 22.734], [7.044, 6.032, 20.597], [4.56, 6.008, 22.919], [10.138, 4.26, 24.74], [8.219, 2.534, 19.253], [2.079, 7.76, 24.685], [5.928, 0.523, 20.536], [9.806, 6.01, 22.926], [1.73, 5.99, 20.605], [7.167, 9.423, 20.636], [3.178, 0.95, 20.802], [3.446, 4.258, 23.204], [8.43, 6.005, 19.124], [5.152, 2.52, 19.249], [2.033, 2.509, 22.721], [5.636, 0.788, 17.261], [2.079, 4.253, 24.678], [4.356, 7.621, 19.285], [3.448, 0.757, 23.204], [8.694, 4.258, 23.219], [10.139, 0.758, 24.738], [9.808, 2.51, 22.926], [0.784, 9.504, 24.311], [8.457, 7.75, 21.06], [8.696, 0.758, 23.216], [2.079, 0.754, 24.675], [5.662, 6.02, 19.087], [9.704, 7.765, 19.253], [2.03, 6.013, 22.725], [10.137, 7.755, 24.743], [7.281, 2.512, 22.732], [1.067, 2.3, 16.609], [3.307, 2.864, 16.133], [9.568, 2.157, 15.115], [2.87, 0.937, 17.702], [5.94, 9.844, 16.938], [4.035, 7.426, 17.202], [3.519, 4.461, 16.078], [2.158, 5.121, 16.145], [9.652, 3.765, 17.147], [3.93, 8.015, 15.822], [7.272, 9.54, 16.301], [9.975, 8.746, 14.119], [8.456, 7.731, 12.44], [5.717, 9.174, 18.346], [4.518, 4.707, 17.157], [6.312, 5.351, 13.426], [0.105, 5.879, 16.559], [0.377, 5.854, 18.802], [4.85, 7.144, 14.824], [0.401, 9.621, 19.07], [2.587, 8.26, 15.278], [2.435, 2.308, 17.328], [9.405, 9.584, 16.148], [9.944, 2.363, 16.524], [9.52, 7.401, 13.587], [3.09, 6.011, 19.177]]}, "structure_after_r2SCAN": {"cell_angstrom": [10.5, 10.5, 30.0], "elements": "O O O O Si O O Si Si Si O O Si O O O O Si Si O O O O O Si Si O Si O O O O O Si Si Si O Si Si Si Si O O O O O O Si O O O O O O O O O O Si Si Si O O Si O O Si O O O Si O O O O O Hf O O Hf O O O O Hf O O O O O O O Hf O Hf O Hf O O Hf O O Hf Hf Hf Hf O Hf Hf O O Hf O O Hf O O O O O O Hf Hf O Hf O O O O O Hf Hf Hf O O Hf O Hf O O Hf O O O O O O O P O P O O P O O O O O O Dy O O O O P Dy P P O", "tags": "10110100000110001001000101100101011111111000110110010101111011101001000121111222212212211111221112221112111221121212212121112112121222221221122211111111111111111111111111", "positions_angstrom": [[2.204, 6.031, 10.466], [8.428, 9.501, 7.404], [1.191, 2.652, 9.614], [0.087, 6.504, 12.715], [6.46, 1.243, 5.927], [6.952, 6.087, 10.962], [7.334, 5.438, 5.644], [0.918, 10.482, 6.442], [5.293, 10.36, 8.172], [8.407, 6.592, 6.103], [3.147, 2.494, 6.01], [8.712, 4.67, 12.194], [7.304, 7.661, 11.141], [2.041, 4.934, 5.981], [6.105, 4.55, 7.894], [6.341, 0.931, 7.52], [5.15, 10.133, 9.76], [0.314, 2.493, 8.254], [7.405, 8.448, 8.099], [2.16, 0.019, 9.903], [0.814, 1.424, 7.164], [8.409, 8.034, 5.272], [5.873, 8.886, 7.711], [4.623, 5.082, 10.171], [0.693, 5.272, 6.848], [4.758, 9.019, 10.91], [4.553, 1.516, 11.337], [3.574, 0.929, 6.056], [9.287, 2.164, 8.647], [5.364, 2.651, 9.337], [3.861, 0.274, 7.531], [3.641, 9.744, 11.831], [2.281, 0.068, 5.544], [0.862, 9.679, 9.29], [4.807, 5.766, 13.667], [10.175, 5.195, 11.771], [3.947, 4.5, 14.269], [0.947, 6.588, 9.621], [9.01, 1.252, 9.999], [7.116, 4.816, 11.998], [3.099, 0.649, 11.184], [7.872, 6.982, 7.595], [10.147, 10.115, 5.493], [5.003, 0.852, 5.257], [6.065, 8.54, 11.739], [0.811, 8.173, 9.88], [0.218, 3.897, 7.513], [5.985, 2.093, 10.716], [2.001, 1.632, 11.886], [9.927, 5.966, 6.077], [1.153, 6.205, 8.076], [4.177, 7.707, 10.164], [7.592, 0.254, 5.267], [8.93, 6.4, 14.505], [3.555, 4.084, 8.021], [7.392, 1.216, 10.383], [4.018, 6.266, 12.367], [6.517, 3.387, 11.543], [0.814, 2.526, 11.211], [6.264, 4.364, 6.262], [3.742, 6.277, 10.791], [9.932, 10.4, 9.702], [10.172, 5.784, 10.254], [4.898, 4.13, 8.935], [9.808, 1.915, 11.264], [6.743, 2.852, 5.813], [3.355, 4.049, 6.395], [0.739, 3.985, 11.93], [0.94, 9.397, 7.646], [4.732, 4.597, 5.707], [8.635, 9.6, 5.794], [7.64, 8.361, 9.718], [4.224, 9.347, 22.483], [8.143, 9.334, 18.582], [4.565, 9.264, 15.531], [5.574, 4.155, 20.4], [9.276, 4.034, 19.059], [6.993, 0.6, 24.243], [1.695, 9.345, 22.277], [0.453, 2.347, 23.865], [6.992, 7.603, 24.255], [9.243, 1.02, 16.895], [6.992, 4.096, 24.249], [4.549, 4.101, 24.292], [4.197, 0.451, 18.67], [4.549, 7.595, 24.294], [4.228, 2.349, 22.478], [8.051, 4.136, 20.674], [8.083, 0.532, 20.67], [-0.032, 2.32, 18.811], [0.258, 4.134, 20.494], [2.285, 3.078, 18.092], [5.698, 2.348, 23.872], [9.471, 9.346, 22.486], [4.14, 4.27, 18.885], [5.581, 7.733, 20.271], [6.512, 2.338, 20.185], [4.551, 0.6, 24.294], [6.944, 5.856, 22.294], [5.696, 9.347, 23.875], [3.018, 9.28, 18.831], [2.838, 7.545, 20.642], [9.377, 0.626, 19.096], [0.448, 5.848, 23.868], [1.424, 2.385, 20.215], [1.482, 9.38, 20.125], [0.355, 7.584, 20.26], [3.11, 7.597, 22.763], [5.692, 5.848, 23.875], [9.681, 7.593, 16.86], [0.332, 0.59, 20.556], [8.357, 7.599, 22.776], [2.834, 4.016, 20.564], [6.942, 9.349, 22.29], [6.721, 5.883, 20.158], [4.227, 5.849, 22.475], [9.805, 4.101, 24.296], [7.918, 2.368, 18.828], [1.746, 7.601, 24.241], [5.613, 0.37, 20.106], [9.473, 5.851, 22.482], [1.424, 5.821, 20.175], [6.858, 9.276, 20.173], [2.86, 0.815, 20.357], [3.113, 4.099, 22.76], [8.132, 5.841, 18.708], [4.853, 2.375, 18.82], [1.699, 2.35, 22.277], [5.416, 0.669, 16.864], [1.746, 4.094, 24.234], [4.036, 7.478, 18.874], [3.115, 0.598, 22.76], [8.361, 4.1, 22.775], [9.806, 0.599, 24.294], [9.475, 2.351, 22.482], [0.451, 9.345, 23.867], [8.136, 7.609, 20.617], [8.363, 0.599, 22.772], [1.746, 0.595, 24.231], [5.354, 5.885, 18.649], [9.402, 7.572, 18.871], [1.697, 5.854, 22.281], [9.804, 7.596, 24.299], [6.948, 2.353, 22.288], [0.781, 2.183, 16.156], [3.04, 2.712, 15.684], [9.267, 2.191, 14.678], [2.579, 0.778, 17.226], [5.696, 9.722, 16.543], [3.581, 7.398, 16.836], [3.27, 4.3, 15.651], [1.916, 4.967, 15.684], [9.389, 3.662, 16.774], [3.737, 7.886, 15.423], [7.014, 9.38, 15.903], [9.914, 8.66, 14.041], [8.469, 7.725, 12.283], [5.445, 9.042, 17.943], [4.24, 4.557, 16.752], [6.296, 5.258, 13.329], [-0.125, 5.681, 16.204], [0.093, 5.671, 18.443], [4.863, 6.952, 14.757], [0.112, 9.5, 18.582], [2.535, 8.025, 14.599], [2.148, 2.156, 16.871], [9.155, 9.425, 16.016], [9.657, 2.287, 16.085], [9.46, 7.347, 13.459], [2.787, 5.854, 18.749]]}, "notes_on_the_results": {"known_limit": "Where our DFT code holds a lanthanide's 4f shell in the core, it uses pslibrary's PAW files with an added f projector. That projector was set by agreement with VASP, so a repeat in VASP isn't wholly independent. "}, "run_times": ["melt and quench of 2 cells with the learned potential PET-MAD, 64 runs (170 atoms): 3,767 to 6,128 s each on 4 vCPUs (AMD EPYC).", "r²SCAN relaxation in our DFT code, 128 runs (170 atoms): 126 to 942 s each on 16 vCPUs (AMD EPYC, Intel Xeon).", "HSE06 single point in our DFT code, 4 runs (170 atoms): 458 to 932 s each on 16 vCPUs (AMD EPYC, Intel Xeon)."]}